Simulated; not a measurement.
{"title": "Selective deposition: binding and first reactions of MoF₆ [molybdenum hexafluoride] on a disordered RuO₂ layer on Ru(0001), with 3.8 OH per nm² (a model of ruthenium's native oxide)", "notation": "A star marks what is bound to the surface.", "series": [{"series": "Selective deposition: MoF₆ [molybdenum hexafluoride] on each surface", "what_changes": "the surface"}, {"series": "Selective deposition: each precursor on a disordered RuO₂ layer on Ru(0001), with 3.8 OH per nm² (a model of ruthenium's native oxide)", "what_changes": "the precursor"}], "method": {"slab": "The slab has 3 atomic layers of the metal, of which the lowest is held at the bulk's places, under 16 formula units of RuO₂ that a learned potential cooled from 1400 K. r²SCAN+rVV10 chose the places of three split water molecules, and then relaxed shaken forms and the potential's annealed ones, until 60 further shakes gained under 0.02 eV. For this record DFT relaxed all but the 25 held atoms of the slab's 132 (Ru₉₁H₆O₃₅), in a periodic cell of 13.49 by 13.49 Å at 120° (1.57 nm²) that is 27.5 Å high.", "dft": "Plane-wave PAW DFT, with a cutoff of 570 eV (around which the plane waves fade out), the single k-point (0.25, 0.25), Gaussian smearing of 0.2 eV and a dipole correction. Each gas is one molecule in a box, at the same cutoff. Structures were converged on r²SCAN+rVV10's own forces, to 0.03 eV/Å unless a doubt says otherwise, by our optimiser, in which a learned potential only chooses the next point. Each energy is then a single point with a search for lower electronic states, magnetic ones included. The values in optB88-vdW, rev-vdW-DF2 and RPBE are such single points on r²SCAN+rVV10's structures, and not those methods' own minima or saddles. RPBE has no dispersion term, so can put a state that dispersion binds, as it does a large adsorbed molecule, far too high.", "search_for_poses": "Poses of the whole molecule were proposed by the learned potential PET-MAD-S 1.6.0, the learned potential PET-OMat-S 1.0.0 and another learned potential, from 320 starts and by brief heating. DFT relaxed 7 of the lowest. The bound state is the lowest that stayed whole, of those and of the reactions' own starts, and a lower one may exist.", "search_for_reactions": "The sorts of reaction were chosen by rule, from the molecule's groups and the face's sites. Each was searched with the potential PET-MAD (PET-MAD-S 1.6, learned from r²SCAN without spin), with D3(BJ) added, from many docked starts at a few sites of each kind and from the lowest poses, by climbing from half-made bonds and by driving them. DFT followed the likeliest paths of the likeliest sorts, going by their tops and by how firmly their products are held. A product is its own path's, and a lower one may lie at another site. A saddle has a negative curvature in DFT, and was followed down on both sides. No barrier was searched for between the gas, the bound state and a path's own start. A lower path, or another reaction altogether, may exist.", "warnings": "The optimiser's points go through the program's interface for dynamics, which can warn of a trajectory's energy whenever the search jumps to an unrelated structure. A real change of electronic state at a given structure shows against its single point, and is then listed as a doubt.", "states": "All of these are r²SCAN+rVV10's, unless a key names another method. An atom's number is its place in the cell, and a bonded neighbour is any atom within about 1.3 times the sum of the covalent radii, which at a saddle can be a mere contact. Energies count from the surface before the step, with any arriving gas far away. An imaginary wavenumber is from DFT's curvature along a direction that the optimiser's model gave, so its size is a lower limit. Atoms' moments are Hirshfeld's. Where a molecule has no bound empty level, its LUMO is a state of its box. A d band's centre is taken from 10 eV below the Fermi level to 5 eV above. The dipole is the whole cell's, and is positive where its positive end is on top. Lists of vibrations hold the other atoms still, and so can give a smaller imaginary one. Positions are those of the molecule and the atoms that hold it, with the vacuum along +z."}, "known_errors": ["This method's transition states missed our check against measurements: r²SCAN+rVV10 put 18 of 19, mostly of small molecules on silicon and metals, lower against the gas than experiments do, and was off by 0.38 eV on average (76% of their mean size, or 3.7 decades in a rate at 250 °C), and rev-vdW-DF2 by 0.30 eV (59%). A second check judged r²SCAN+rVV10's mean errors by pass marks that we fixed beforehand. Its measurements are mostly of small molecules, and its desorptions mostly of weakly bound ones, near 200 K. The 55 free-energy barriers to desorption from metals were 22% off, mostly too high, which passes, but is no better than guessing one value for all (rev-vdW-DF2 was 30% off, mostly too low, and misses). Without Au and Ag r²SCAN+rVV10's error is 32%, which would miss. The 31 on bare oxides and graphite were 18% off, which passes (rev-vdW-DF2 was 29% off, and misses). The 20 prefactors of desorption were 1.5 decades off, mostly too high, which only just passes, but is no better than guessing one value for all. The 16 free-energy barriers to a first reaction on metals were 26% off, mostly too low, which misses (rev-vdW-DF2 was 26% off, mostly too low, and misses). The 14 free-energy barriers to a layer's decomposition on metals were 51% off, mostly too high, which misses, and is no better than guessing one value for all (rev-vdW-DF2 was 50% off, and misses). The worst was four times too high, in a perfect layer that left its fragments no free site, and 3 more layers gave no value. The 10 chances that a precursor reacts at a collision were 4.2 decades off, too high in 8, which misses, and is no better than guessing one value for all (rev-vdW-DF2 was 4.0 decades off, too high in 8, and misses). About half of those references are our estimates from the dose that saturates a face, whereas the calculation is for its best site. The 12 chances that H₂ or CH₄ reacts at a collision with a metal were 1.6 decades off, too high in 12, which passes (rev-vdW-DF2 was 1.0 decades off, too high in 10, and passes). The 43 full layers' densities were 27% off, which misses. On metals the outcome was right for 42 of 43 molecules that react on heating, and 18 of 27 that leave whole, which misses. Another 5 of its slowest cases hadn't ended. No rate was checked for a precursor of Mo, Ru or Hf, on a native oxide, or for any precursor on a layer.", "In r²SCAN+rVV10, 39 bound states moved by 0.02 eV on average (1% of the binding), and by 0.2 eV at most. The tops of 34 fastest reactions moved by 0.11 eV (11% of the barrier): four were lower by 0.1 to 0.5 eV, and three were higher, the worst by 0.8 and 1.2 eV. Once a slower reaction's top fell by 0.5 eV, which made it the fastest. Both searches share their potentials and their rules for sites, so they can miss the same path.", "Outside the rates, energies are electronic ones, extrapolated to no smearing, with no zero-point, thermal or entropy terms and no spin–orbit coupling. They hold for this slab and coverage, and the slab's size wasn't varied for this case.", "The face is one ideal slab, without steps, defects or impurities other than any that its description names, and it carries one such molecule in each cell.", "These are calculated steps on ideal slabs, and no forecast of whether or where a film grows, even where the methods agree. A rule that we built on such steps called 22 of 50 published cases of selective deposition rightly (44%), where always saying “no selectivity” gets 25."], "doubts": ["Some of these results are doubtful; see the notes after them."], "binding": {"reference": "The binding counts from another form of the surface, 0.06 eV below the prepared one in r²SCAN+rVV10, which was met in this search, so that the surface's own rearrangement isn't taken for binding. “The surface alone” below is that form, whose levels and dipole can differ from the prepared one's.", "value": {"quantity": "adsorption energy, which is negative where it binds. With its sign turned it's the barrier to desorption, if none lies in the way of adsorption", "eV": {"r²SCAN+rVV10": -1.59, "optB88-vdW": -1.35, "rev-vdW-DF2": -1.15, "RPBE": 0.42}, "agreement": "The slab's 3 methods with dispersion agree on the sign, and span 0.44 eV, or 28% of r²SCAN+rVV10's value. RPBE, without dispersion, has the opposite sign to r²SCAN+rVV10."}, "relaxed_poses_above_the_lowest_in_r²SCAN+rVV10_eV": "0.00, 0.31, 0.31, 0.37, 0.48, 0.50, 0.70. These are the relaxations' own energies, before any search for a lower magnetic state.", "held_by": "1 bond between its Mo and the face's O, 2 bonds between its F and the face's Ru and 2 hydrogen bonds between its F and the face's H", "shortest_distances_Å": {"its Mo to the face's O": 1.87, "its F to the face's Ru": 2.15, "its F to the face's H": 1.93}, "its_most_stretched_bond": "Mo–F, by 15%", "states": {"the surface alone": {"bonded_neighbours_Å": {"Ru76": "O122 1.89, O101 1.97, O104 2.00, O95 2.09, Ru65 2.64", "O123": "Ru106 1.84, Ru100 1.98"}, "bader_charges_e": {"Ru76": 1.16, "O123": -0.85}, "moments_muB": {"cell": -0.46, "Ru76": -0.68, "O123": 0.31}, "work_function_eV": 5.43, "d_band_centres_from_the_fermi_level_eV": {"Ru76": -1.56}, "cell's_moment_by_method_muB": {"r²SCAN+rVV10": 0.5, "rev-vdW-DF2": 0.1, "optB88-vdW": 0.0, "RPBE": 0.0}, "dipole_e_Å": -0.14}, "the free molecule": {"bonded_neighbours_Å": {"Mo133": "F138 1.83, F139 1.83, F135 1.83, F137 1.83, F136 1.83, F134 1.83", "F138": "Mo133 1.83"}, "bader_charges_e": {"Mo133": 3.25, "F138": -0.54}, "homo_lumo_gap_eV": {"r²SCAN+rVV10": 4.87}}, "the bound molecule": {"bonded_neighbours_Å": {"Ru76": "O122 1.88, O101 1.95, O104 2.03, O95 2.13, F138 2.15, Ru65 2.69", "O123": "Mo133 1.87, Ru106 2.04, Ru100 2.07", "Mo133": "F137 1.83, F139 1.83, F135 1.89, F134 1.94, F136 1.96, F138 2.11, O123 1.87", "F138": "Mo133 2.11, Ru76 2.15"}, "bader_charges_e": {"Ru76": 1.34, "O123": -1.0, "Mo133": 3.11, "F138": -0.67, "sum over the atoms from the gas": -0.49}, "moments_muB": {"cell": -3.5, "Ru76": -0.68, "O123": 0.0, "Mo133": 0.0, "F138": -0.01}, "work_function_eV": 6.14, "dipole_e_Å": -0.76}}, "vibrations": {"method": "r²SCAN+rVV10, harmonic, with imaginary wavenumbers written as negative", "moving_atoms": "H2F6MoO", "zero_point_energy_less_the_reactants_eV": 0.02, "wavenumbers_per_cm": [3477, 3473, 1152, 912, 699, 681, 669, 664, 649, 584, 495, 457, 439, 434, 403, 368, 355, 331, 317, 292, 281, 237, 226, 149, 147, 121, 101, 68, 54, 49]}, "positions_Å": "Ru65 1.25 10.02 10.19; Ru76 1.75 9.40 12.76; O95 2.62 10.78 11.38; Ru100 5.80 6.03 13.44; O101 1.29 7.83 13.82; O104 2.97 7.96 12.01; Ru106 2.68 6.48 13.23; Ru109 6.81 8.95 12.26; O122 0.73 10.58 13.82; O123 4.29 7.15 14.30; Mo133 4.49 8.46 15.63; F134 4.43 6.82 16.66; F135 4.50 10.29 16.13; F136 5.87 9.12 14.39; F137 6.00 8.50 16.68; F138 3.36 9.49 14.18; F139 2.81 8.52 16.35"}, "notes_on_the_binding": ["In optB88-vdW the atoms' moments differ much from r²SCAN+rVV10's in the surface alone and the bound molecule.", "In rev-vdW-DF2 the atoms' moments differ much from r²SCAN+rVV10's in the surface alone and the bound molecule.", "In RPBE the atoms' moments differ much from r²SCAN+rVV10's in the surface alone and the bound molecule."], "reactions": [{"sort": "exchange of its F with the face's O–H", "equation": "O–H* + MoF₆ → O–MoF₅* + HF", "reacting_bonds": {"where_the_path's_search_began": "at an OH bonded to two Ru, with the proton of a neighbour, an OH bonded to one Ru", "bonds_to_form": ["H125–F134", "Mo133–O123"], "bonds_to_break": ["O124–H125"], "pairs_that_the_search_drew_together": ["H126–O124"], "bonds_free_to_break_or_stay": ["Mo133–F134", "O123–H126"]}, "outcome": "One saddle was found on the path.", "doubts": ["Some of these results are doubtful; see the notes after them."], "reference": "Its energies count from another form of the surface, 0.06 eV below the prepared one in r²SCAN+rVV10.", "values": [{"quantity": "barrier, from the bound molecule to the highest saddle", "eV": {"r²SCAN+rVV10": 0.5, "optB88-vdW": 0.42, "rev-vdW-DF2": 0.4, "RPBE": 0.39}, "agreement": "The slab's 3 methods with dispersion span 0.10 eV, or 20% of r²SCAN+rVV10's value."}, {"quantity": "energy of the highest saddle, from the reactants apart", "eV": {"r²SCAN+rVV10": -1.09, "optB88-vdW": -0.93, "rev-vdW-DF2": -0.75, "RPBE": 0.81}, "agreement": "The slab's 3 methods with dispersion agree on the sign, and span 0.34 eV, or 31% of r²SCAN+rVV10's value. RPBE, without dispersion, has the opposite sign to r²SCAN+rVV10."}, {"quantity": "reaction energy with all the products on the surface, from the reactants apart", "eV": {"r²SCAN+rVV10": -1.44, "optB88-vdW": -1.33, "rev-vdW-DF2": -1.16, "RPBE": 0.3}, "agreement": "The slab's 3 methods with dispersion agree on the sign, and span 0.28 eV, or 19% of r²SCAN+rVV10's value. RPBE, without dispersion, has the opposite sign to r²SCAN+rVV10."}, {"quantity": "reaction energy with the by-product in the gas, from the reactants apart", "eV": {"r²SCAN+rVV10": -0.74, "optB88-vdW": -0.67, "rev-vdW-DF2": -0.53, "RPBE": 0.59}, "agreement": "The slab's 3 methods with dispersion agree on the sign, and span 0.21 eV, or 28% of r²SCAN+rVV10's value. RPBE, without dispersion, has the opposite sign to r²SCAN+rVV10."}, {"quantity": "desorption energy of the by-product, which includes the surface's relaxation afterwards, with no barrier searched for", "eV": {"r²SCAN+rVV10": 0.7, "optB88-vdW": 0.65, "rev-vdW-DF2": 0.63, "RPBE": 0.28}, "agreement": "The slab's 3 methods with dispersion agree on the sign, and span 0.07 eV, or 10% of r²SCAN+rVV10's value. RPBE, without dispersion, has the same sign as r²SCAN+rVV10."}], "notes": ["The search met a form of the surface 0.06 eV below the one that it began from, and energies count from the lower. A state that doesn't share that form may be too high by about as much.", "In optB88-vdW the atoms' moments differ much from r²SCAN+rVV10's in the surface before the step, the path's start, the saddle, the path's end and the surface after the step.", "In rev-vdW-DF2 the atoms' moments differ much from r²SCAN+rVV10's in the surface before the step, the path's start, the saddle, the path's end and the surface after the step.", "In RPBE the atoms' moments differ much from r²SCAN+rVV10's in the surface before the step, the path's start, the saddle, the path's end and the surface after the step."], "states": [{"state": "the path's start", "is": "a minimum", "energy_eV": -1.59, "lengths_Å": {"H125–F134": 1.93, "Mo133–O123": 1.87, "O124–H125": 0.98, "H126–O124": 0.98, "Mo133–F134": 1.94, "O123–H126": 3.49}, "bonded_neighbours_Å": {"O123": "Mo133 1.87, Ru106 2.04, Ru100 2.07", "O124": "H125 0.98, H126 0.98, Ru100 2.10", "H125": "O124 0.98", "H126": "O124 0.98", "Mo133": "F137 1.83, F139 1.83, F135 1.89, F134 1.94, F136 1.96, F138 2.11, O123 1.87", "F134": "Mo133 1.94"}, "bader_charges_e": {"O123": -1.0, "O124": -1.17, "H125": 0.65, "H126": 0.65, "Mo133": 3.11, "F134": -0.62, "sum over the atoms from the gas": -0.49}, "moments_muB": {"cell": -3.5, "O123": 0.0, "O124": -0.01, "H125": 0.0, "H126": 0.0, "Mo133": 0.0, "F134": 0.0}, "work_function_eV": 6.14, "dipole_e_Å": -0.76, "other_bonds_since_the_reactants": "Ru76–F138 and Ru109–F136 formed"}, {"state": "the saddle", "is": "a saddle", "energy_eV": -1.09, "lengths_Å": {"H125–F134": 1.06, "Mo133–O123": 1.86, "O124–H125": 1.31, "H126–O124": 0.97, "Mo133–F134": 2.42, "O123–H126": 3.48}, "angles_deg": {"O124–H125–F134": 170, "Mo133–F134–H125": 111, "F134–Mo133–O123": 69, "H126–O123–Mo133": 120}, "imaginary_wavenumber_per_cm": 191, "bonded_neighbours_Å": {"O123": "Mo133 1.86, Ru106 2.05, Ru100 2.08", "O124": "H126 0.97, Ru100 1.98", "H125": "F134 1.06", "H126": "O124 0.97", "Mo133": "F137 1.82, F139 1.83, F135 1.90, F136 1.98, F138 2.02, F134 2.42, O123 1.86", "F134": "H125 1.06, Mo133 2.42"}, "bader_charges_e": {"O123": -0.99, "O124": -1.12, "H125": 0.71, "H126": 0.62, "Mo133": 2.99, "F134": -0.74}, "moments_muB": {"cell": -4.5, "O123": 0.01, "O124": -0.07, "H125": 0.0, "H126": 0.0, "Mo133": -0.39, "F134": 0.0}, "work_function_eV": 6.33, "dipole_e_Å": -0.93, "other_bonds_since_the_reactants": "Ru76–F138 and Ru109–F136 formed"}, {"state": "the path's end", "is": "a minimum", "energy_eV": -1.44, "lengths_Å": {"H125–F134": 0.97, "Mo133–O123": 1.86, "O124–H125": 1.53, "H126–O124": 0.97, "Mo133–F134": 3.6, "O123–H126": 3.58}, "bonded_neighbours_Å": {"O123": "Mo133 1.86, Ru100 2.07, Ru106 2.09", "O124": "H126 0.97, Ru100 1.94", "H125": "F134 0.97", "H126": "O124 0.97", "Mo133": "F137 1.82, F139 1.83, F135 1.90, F136 1.93, F138 1.97, O123 1.86", "F134": "H125 0.97"}, "bader_charges_e": {"O123": -0.99, "O124": -1.06, "H125": 0.73, "H126": 0.61, "Mo133": 2.96, "F134": -0.77}, "moments_muB": {"cell": -2.63, "O123": 0.01, "O124": -0.12, "H125": 0.0, "H126": 0.0, "Mo133": -0.46, "F134": 0.0}, "work_function_eV": 6.48, "dipole_e_Å": -1.06, "other_bonds_since_the_reactants": "Ru76–F138 and Ru109–F136 formed"}, {"state": "the surface after the step", "is": "a minimum", "lengths_Å": {"Mo133–O123": 1.87, "H126–O124": 0.97, "O123–H126": 3.58}, "bonded_neighbours_Å": {"O123": "Mo133 1.87, Ru106 2.08, Ru100 2.08", "O124": "H126 0.97, Ru100 1.89", "H126": "O124 0.97", "Mo133": "F137 1.82, F139 1.84, F135 1.90, F136 1.93, F138 1.97, O123 1.87"}, "bader_charges_e": {"O123": -0.99, "O124": -0.95, "H126": 0.6, "Mo133": 2.94}, "moments_muB": {"cell": -2.65, "O123": 0.01, "O124": -0.2, "H126": -0.01, "Mo133": -0.52}, "work_function_eV": 6.21, "cell's_moment_by_method_muB": {"r²SCAN+rVV10": 2.7, "rev-vdW-DF2": 0.9, "optB88-vdW": 1.1, "RPBE": 1.2}, "dipole_e_Å": -0.82, "other_bonds_since_the_reactants": "Ru76–F138 and Ru109–F136 formed"}, {"state": "the leaving gas", "is": "a molecule of HF", "lengths_Å": {"H125–F134": 0.92}, "bonded_neighbours_Å": {"H125": "F134 0.92", "F134": "H125 0.92"}, "bader_charges_e": {"H125": 0.72, "F134": -0.72}, "homo_lumo_gap_eV": {"r²SCAN+rVV10": 9.73}}], "vibrations_at_its_top": {"method": "r²SCAN+rVV10, harmonic, with imaginary wavenumbers written as negative", "moving_atoms": "H3F6MoO2", "zero_point_energy_less_the_reactants_eV": -0.1, "wavenumbers_per_cm": [3649, 3416, 1532, 1426, 1096, 939, 906, 714, 699, 683, 581, 557, 531, 482, 447, 419, 404, 392, 380, 330, 310, 294, 283, 271, 250, 231, 197, 187, 167, 145, 129, 110, 78, 62, 47, -186]}, "positions_Å": {"the saddle": "Ru76 1.74 9.40 12.75; Ru100 5.81 6.01 13.46; Ru106 2.69 6.48 13.23; Ru109 6.80 8.94 12.26; O123 4.30 7.17 14.30; O124 5.62 4.89 15.08; H125 4.99 5.61 15.98; H126 5.46 3.95 14.93; Mo133 4.52 8.52 15.56; F134 4.51 6.33 16.60; F135 4.60 10.35 16.05; F136 5.99 9.11 14.38; F137 5.86 8.36 16.78; F138 3.34 9.49 14.24; F139 2.99 8.33 16.54", "the surface after the step": "Ru76 1.72 9.41 12.73; Ru100 5.79 5.98 13.50; Ru106 2.69 6.48 13.24; Ru109 6.80 8.94 12.25; O123 4.30 7.12 14.39; O124 5.60 4.83 15.00; H126 5.82 3.91 14.80; Mo133 4.45 8.64 15.47; F135 4.67 10.40 16.17; F136 5.99 9.16 14.43; F137 5.48 7.87 16.75; F138 3.33 9.64 14.19; F139 2.93 8.32 16.46"}, "notes_on_the_results": {"doubts": ["The single point of the surface before the step has a force of 0.12 eV/Å, where the run that made its structure had 0.01.", "The single point of the path's start has a force of 0.15 eV/Å, where the run that made its structure had 0.02.", "The single point of the saddle has a force of 0.12 eV/Å, where the run that made its structure had 0.02."]}}, {"sort": "scission of its Mo–F bond", "equation": "MoF₆ → MoF₅* + F*", "outcome": "All the structures that it had calculated, on any proposed path, were then linked to their near neighbours. The top that is given is the highest structure on the lowest such chain from the whole molecule to a product of this sort, perhaps at another site. That product is the one given on the surface. Any doubts or notes on a saddle or a path are the first search's.", "doubts": ["Its top is the highest structure on the lowest way through all that DFT's search calculated, and may be no true saddle.", "Some of these results are doubtful; see the notes after them."], "reference": "Its energies count from the prepared surface, unlike the binding's. A barrier from the bound molecule, and the rates, take each state from its own form of the surface, and the plain difference of the two states' energies is 0.06 eV larger.", "values": [{"quantity": "barrier, from the bound molecule to the approximate top", "eV": {"r²SCAN+rVV10": 0.53, "optB88-vdW": 0.62, "rev-vdW-DF2": 0.63, "RPBE": 0.47}, "agreement": "The slab's 3 methods with dispersion span 0.10 eV, or 19% of r²SCAN+rVV10's value."}, {"quantity": "energy of the approximate top, from the reactants apart", "eV": {"r²SCAN+rVV10": -1.05, "optB88-vdW": -0.73, "rev-vdW-DF2": -0.52, "RPBE": 0.89}, "agreement": "The slab's 3 methods with dispersion agree on the sign, and span 0.53 eV, or 50% of r²SCAN+rVV10's value. RPBE, without dispersion, has the opposite sign to r²SCAN+rVV10."}, {"quantity": "reaction energy with all the products on the surface, from the reactants apart", "eV": {"r²SCAN+rVV10": -1.07, "optB88-vdW": -0.78, "rev-vdW-DF2": -0.58, "RPBE": 0.78}, "agreement": "The slab's 3 methods with dispersion agree on the sign, and span 0.49 eV, or 46% of r²SCAN+rVV10's value. RPBE, without dispersion, has the opposite sign to r²SCAN+rVV10."}], "notes": ["In optB88-vdW the atoms' moments differ much from r²SCAN+rVV10's in the surface before the step, the path's start, the saddle, the path's end, the approximate top and the products together on the surface.", "In rev-vdW-DF2 the atoms' moments differ much from r²SCAN+rVV10's in the surface before the step, the path's start, the saddle, the path's end, the approximate top and the products together on the surface.", "In RPBE the atoms' moments differ much from r²SCAN+rVV10's in the surface before the step, the path's start, the saddle, the path's end, the approximate top and the products together on the surface."], "states": [{"state": "the approximate top", "lengths_Å": {"Mo133–F136": 2.8, "F136–Ru85": 1.96}, "bonded_neighbours_Å": {"Ru85": "O99 1.94, O102 1.95, O92 2.06, O84 2.18, F136 1.96, Ru54 2.69", "Mo133": "O116 1.81, F135 1.83, F137 1.84, F138 1.84, F139 1.89, F134 2.00", "F136": "Ru85 1.96"}, "bader_charges_e": {"Ru85": 1.35, "Mo133": 3.05, "F136": -0.63}, "moments_muB": {"cell": -0.22, "Ru85": 0.68, "Mo133": -0.12, "F136": 0.04}, "work_function_eV": 6.19, "dipole_e_Å": -0.8}, {"state": "the products together on the surface", "bonded_neighbours_Å": {"Ru85": "F136 1.92, O99 1.94, O102 1.95, O92 2.07, O84 2.20, Ru54 2.65", "Mo133": "O116 1.81, F135 1.83, F137 1.83, F138 1.85, F139 1.90, F134 1.98", "F136": "Ru85 1.92"}, "bader_charges_e": {"Ru85": 1.35, "Mo133": 3.05, "F136": -0.6}, "moments_muB": {"cell": -0.16, "Ru85": 0.51, "Mo133": -0.15, "F136": 0.04}, "work_function_eV": 6.18, "dipole_e_Å": -0.8}], "notes_on_the_results": {"doubts": ["Its product is only a shoulder just past the saddle, and no settled form of it was found.", "Its top has no imaginary vibration among the atoms that were moved, so it's very flat, or needs more of the face to move.", "At the saddle none of the step's own bonds is clearly forming or breaking: each is either well beyond a bond's length or little changed by the unstable mode, in which F138 moves most. So it's either a very loose saddle or that of another motion on the way, such as a group's turning. Values that rest on it are this path's, and a better path may lie lower.", "The single point of the saddle has a force of 0.10 eV/Å, where the run that made its structure had 0.03.", "The program warned of the electronic state or energy of the approximate top (unconfirmed state)."]}}], "rates": {"about": "Rates are by transition-state theory, from each named method's energies on r²SCAN+rVV10's structures, with a value for each temperature. The spread is the range of the methods' logarithms. rev-vdW-DF2 and optB88-vdW are close kin, so their agreement shows little. Gases are ideal, with their translation, rigid rotation, symmetry number and spin. Calculated vibrations are r²SCAN+rVV10's harmonic ones, of the whole molecule and of the surface's light atoms that it engages. A small imaginary one counts as real, and any under 50 cm⁻¹ is raised to that. Estimated vibrations come from a rule of ours, which turns a gas's rigid motions into soft vibrations and is fitted to calculated ones, so their prefactors are only typical ones. On 919 calculated states, most of them outside that fit, it misses the free energy's thermal part by 12% on average (about 13-fold in a rate at 280 °C), and by far more with bulky ligands, so it's shifted to match a like calculated state where there is one. Every site is taken to cover 0.2 nm², to match the calculated one, to ignore its neighbours and to trap each molecule that strikes it while it's empty. Desorption follows from that by detailed balance. “At once” marks a constant over kT/h, about 10¹³ s⁻¹, where this theory fails and no spread is given. A reaction's rate is how fast an unreacted site is converted for good, if that were its only reaction. A product can fall back until its by-product leaves, or until a further step uses it up, which is assumed to take a second. Only the time that a site spends unreacted is counted, so a rate can exceed that step's. The rate includes the wait for a molecule, so it can't exceed the collisions, and methods that all reach that limit may still differ on the barrier. Tunnelling, other conformers and a weakly bound molecule's free gliding are left out, so the spread isn't the whole error. These are single steps on an ideal face, and not rates of growth.", "celsius": [150, 250, 350, 450], "gas_pressure_Pa": 10, "log10_collisions_with_a_site_per_second": [4.2, 4.2, 4.2, 4.1], "the_whole_molecule": {"vibrations": "calculated", "entropy_of_adsorption_J_per_mol_K_at_250_C_and_1_bar": -177, "desorption": {"log10_prefactor_per_second_at_250_C": 17.3, "arrhenius_activation_energy_eV_at_250_C": {"r²SCAN+rVV10": 1.5, "rev-vdW-DF2": 1.06, "optB88-vdW": 1.26}, "log10_rate_constant_per_second": {"r²SCAN+rVV10": [-0.6, 2.8, 5.1, 6.8], "rev-vdW-DF2": [4.6, 7.0, 8.7, 9.8], "optB88-vdW": [2.2, 5.1, 7.0, 8.4], "spread": [5.2, 4.2, 3.6, 3.0]}}, "log10_share_of_sites_taken_if_it_did_not_react": {"r²SCAN+rVV10": [0.0, 0.0, -1.0, -2.6], "rev-vdW-DF2": [-0.5, -2.8, -4.5, -5.7], "optB88-vdW": [0.0, -1.0, -2.9, -4.3], "spread": [0.5, 2.8, 3.5, 3.1]}}, "reactions": [{"equation": "O–H* + MoF₆ → O–MoF₅* + HF", "vibrations": "calculated", "over_its_transition_state_from_the_bound_molecule": {"log10_prefactor_per_second_at_250_C": 12.9, "arrhenius_activation_energy_eV_at_250_C": {"r²SCAN+rVV10": 0.4, "rev-vdW-DF2": 0.3, "optB88-vdW": 0.33}, "log10_rate_constant_per_second": {"r²SCAN+rVV10": [8.2, 9.1, 9.7, 10.2], "rev-vdW-DF2": [9.3, 10.0, 10.5, 10.8], "optB88-vdW": [9.0, 9.8, 10.3, 10.7], "spread": [1.1, 0.9, 0.8, 0.6]}}, "log10_reverse_rate_constant_per_second": {"r²SCAN+rVV10": [8.2, 8.9, 9.4, 9.7], "rev-vdW-DF2": [7.5, 8.3, 8.9, 9.3], "optB88-vdW": [7.6, 8.4, 8.9, 9.3], "spread": [0.7, 0.6, 0.5, 0.4]}, "desorption_of_its_by_product": {"log10_prefactor_per_second_at_250_C": 15.8, "arrhenius_activation_energy_eV_at_250_C": {"r²SCAN+rVV10": 0.63, "rev-vdW-DF2": 0.56, "optB88-vdW": 0.59}, "log10_rate_constant_per_second": {"r²SCAN+rVV10": [8.3, 9.7, 10.7, 11.4], "rev-vdW-DF2": [9.1, 10.4, 11.3, 11.9], "optB88-vdW": [8.8, 10.2, 11.1, 11.7], "spread": [0.8, 0.7, 0.6, 0.5]}}, "log10_chance_that_a_colliding_molecule_reacts_before_it_leaves": {"r²SCAN+rVV10": [0.0, 0.0, 0.0, 0.0], "rev-vdW-DF2": [0.0, 0.0, 0.0, 0.0], "optB88-vdW": [0.0, 0.0, 0.0, 0.0], "spread": [0.0, 0.0, 0.0, 0.0]}, "log10_rate_per_site_per_second_if_it_were_the_only_reaction": {"r²SCAN+rVV10": [4.2, 4.2, 4.2, 4.1], "rev-vdW-DF2": [4.2, 4.2, 4.2, 4.1], "optB88-vdW": [4.2, 4.2, 4.2, 4.1], "spread": [0.0, 0.0, 0.0, 0.0]}}, {"equation": "MoF₆ → MoF₅* + F*", "note": "An approximate top stands in for its transition state, so its rate is rough. By r²SCAN+rVV10 at 150 °C its product mostly falls back, so its rate rests on the assumed further step, and would be higher if that is quicker.", "vibrations": "calculated and estimated", "over_its_transition_state_from_the_bound_molecule": {"log10_prefactor_per_second_at_250_C": 12.9, "log10_rate_constant_per_second": {"r²SCAN+rVV10": [7.1, 8.2, 9.0, 9.5], "rev-vdW-DF2": [6.0, 7.3, 8.2, 8.9], "optB88-vdW": [6.1, 7.4, 8.3, 8.9], "spread": [1.1, 0.9, 0.8, 0.6]}}, "log10_rate_per_site_per_second_if_it_were_the_only_reaction": {"r²SCAN+rVV10": [-5.5, -4.3, -4.5, -5.6], "rev-vdW-DF2": [-6.6, -7.7, -8.4, -9.0], "optB88-vdW": [-6.1, -5.8, -6.8, -7.6], "spread": [1.1, 3.4, 3.9, 3.4]}}]}, "notes_on_the_results": {"doubts": ["This is one patch of 1.6 nm², whose sites differ from each other and from other patches', and it has many forms of much the same energy. Its thickness and oxygen content were set, and not calculated. In r²SCAN+rVV10 some of its Ru have weak moments, which weren't checked against a measurement.", "The single point of the surface alone has a force of 0.12 eV/Å, where the run that made its structure had 0.01.", "The single point of the bound molecule has a force of 0.15 eV/Å, where the run that made its structure had 0.02."]}, "run_times": ["placing of the adsorbate's starts, by geometry alone: 4 s on 4 vCPUs (Intel Xeon).", "relaxations with a learned potential, and not DFT, 2 runs (139 atoms): 1 to 38 s each on one shared H100.", "anneals by molecular dynamics, and relaxations with a learned potential, and not DFT, 3 runs (137 to 139 atoms): 22 to 70 s each on one shared H100.", "search for poses with the learned potential PET-MAD-S 1.6.0 and D3 (139 atoms): 1,191 s on 16 vCPUs (AMD EPYC).", "search for poses with the learned potential PET-OMat-S 1.0.0 and D3 (139 atoms): 887 s on 16 vCPUs (Intel Xeon).", "r²SCAN+rVV10 relaxation, with the learned potential PET-MAD choosing the steps (132 atoms): 52 s on one H200.", "r²SCAN+rVV10 single point, with a search for lower electronic states, 18 runs (132 to 139 atoms): 1,139 to 10,328 s each on 16 vCPUs (AMD EPYC, Intel Xeon).", "r²SCAN+rVV10 relaxation of a molecule in the DFT code, with the learned potential PET-MAD choosing the steps, 2 runs (2 to 7 atoms): 27 to 32 s each on 8 vCPUs (AMD EPYC, Intel Xeon).", "r²SCAN+rVV10 single point of a molecule in the DFT code, with a search for lower electronic states, 2 runs (2 to 7 atoms): 32 to 34 s each on 8 vCPUs (AMD EPYC, Intel Xeon).", "r²SCAN+rVV10 relaxation, with the learned potential PET-MAD choosing the steps, 9 runs (132 to 139 atoms): 86 to 131 s each on one H100.", "search for the step's paths with the learned potential PET-MAD and D3(BJ), 2 runs (139 atoms): 3,410 to 3,824 s each on 32 vCPUs (Intel Xeon).", "a run of the DFT code that needed more memory, 26 runs (132 to 139 atoms): 1,104 to 15,133 s each on 16 vCPUs (AMD EPYC, Intel Xeon).", "r²SCAN+rVV10 search for saddles and their ends in the DFT code, with the learned potential PET-MAD choosing the steps, 5 runs (139 atoms): 339 to 954 s each on one H100.", "r²SCAN+rVV10 relaxation, with the learned potential PET-MAD choosing the steps, 5 runs (132 to 139 atoms): 1,478 to 1,725 s each on 32 vCPUs (AMD EPYC, Intel Xeon).", "r²SCAN+rVV10 relaxation, with the learned potential PET-MAD choosing the steps (137 atoms): 1,169 s on 16 vCPUs (AMD EPYC).", "rev-vdW-DF2 single point of a molecule in the DFT code, with a search for lower electronic states, 2 runs (2 to 7 atoms): 11 to 16 s each on 8 vCPUs (AMD EPYC).", "optB88-vdW single point of a molecule in the DFT code, with a search for lower electronic states, 2 runs (2 to 7 atoms): 12 to 19 s each on 8 vCPUs (AMD EPYC).", "RPBE single point of a molecule in the DFT code, with a search for lower electronic states, 2 runs (2 to 7 atoms): 8 to 15 s each on 8 vCPUs (AMD EPYC).", "rev-vdW-DF2 single point, with a search for lower electronic states, 4 runs (132 to 139 atoms): 628 to 1,783 s each on 16 vCPUs (AMD EPYC, Intel Xeon).", "optB88-vdW single point, with a search for lower electronic states, 4 runs (132 to 139 atoms): 585 to 2,054 s each on 16 vCPUs (AMD EPYC, Intel Xeon).", "RPBE single point, with a search for lower electronic states, 4 runs (132 to 139 atoms): 575 to 2,402 s each on 16 vCPUs (AMD EPYC, Intel Xeon).", "rev-vdW-DF2 single points on 4 structures in the DFT code, with a search for lower electronic states (139 atoms): 9,840 s on 16 vCPUs (Intel Xeon).", "optB88-vdW single points on 4 structures in the DFT code, with a search for lower electronic states (139 atoms): 5,612 s on 16 vCPUs (Intel Xeon).", "RPBE single points on 4 structures in the DFT code, with a search for lower electronic states (139 atoms): 8,874 s on 16 vCPUs (Intel Xeon).", "rev-vdW-DF2 single points on 3 structures in the DFT code, with a search for lower electronic states (139 atoms): 1,662 s on 16 vCPUs (AMD EPYC).", "optB88-vdW single points on 3 structures in the DFT code, with a search for lower electronic states (139 atoms): 1,688 s on 16 vCPUs (AMD EPYC).", "RPBE single points on 3 structures in the DFT code, with a search for lower electronic states (139 atoms): 1,988 s on 16 vCPUs (AMD EPYC).", "r²SCAN+rVV10 force constants by finite differences in the DFT code, 19 runs (132 to 139 atoms): 1,150 to 9,389 s each on 32 vCPUs (AMD EPYC, Intel Xeon).", "r²SCAN+rVV10 force constants by finite differences in the DFT code, 2 runs (2 to 7 atoms): 48 to 161 s each on 8 vCPUs (AMD EPYC)."]}